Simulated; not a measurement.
{"formula": "Ga2AlCrO6", "space_group": "R3", "property": "band gap and magnetic moments under pressure", "method": {"name": "r²SCAN+U (U = 1 eV on Cr), from cells of slightly less and more volume with the shape and atoms relaxed, at 0 K", "program": "dft", "known_error": "In our tests of r²SCAN on nine mostly stiff crystals without moments, the gap's dE/d ln V was on average 1.0 eV from the measured one and its dE/dP 7 meV per GPa, though a soft crystal's error per GPa can be many times that, and those tests say nothing of a magnet's slopes."}, "notes": ["The remaining notes are on the crystal's structure and ground state.", "In our tests on oxides, the gap in r²SCAN with a U missed measured ones by 0.5 eV on average, and was about as often too wide as too narrow.", "r²SCAN+U can choose the wrong magnetic order, or give one to a crystal that really has none."], "caution": "Some of these results are doubtful; see the notes after them.", "values": {"gap_slope_with_pressure_meV_per_GPa": null, "gap_slope_with_log_volume_eV": null, "least_direct_gap_slope_with_log_volume_eV": -3.72, "log_moment_slope_with_log_volume": 0.15, "hydrostatic_bulk_modulus_GPa": 239}, "structure": {"cell": {"a": 4.935, "c": 13.35}, "sites": [["Ga", "3a", 0, 0, 0], ["Ga", "3a", 0, 0, 0.4992], ["Al", "3a", 0, 0, 0.2069], ["Cr", "3a", 0, 0, 0.7055], ["O", "9b", 0.0292, 0.3488, 0.2741], ["O", "9b", 0.0373, 0.6712, 0.7772]], "relaxed_in": "r²SCAN+U (U = 1 eV on Cr)", "starting_structure": "a calculated one from the Alexandria database"}, "ground_state": {"method": "r²SCAN+U", "program": "dft", "energy_above_hull_meV_per_atom": 20, "band_gap_eV": 3.81, "magnetic_order": "antiferromagnetic"}, "notes_on_the_results": {"notes": ["With 2% less and more volume (steps of 0.02 in ln V), and the shape and atoms relaxed, in the same magnetic order, the pressure changes by +4.98 and −4.57 GPa, which is a bulk modulus of 239 GPa. Each 1% of volume changes a by 0.31% and c by 0.39%.", "The r²SCAN+U gap changes by +106 meV when squeezed and by −125 meV when stretched. Those make no single slope, as the bottom of the conduction bands moves to another k-point when squeezed. The squeezed side alone gives a dE/d ln V of −5.30 eV and the stretched side −6.23, and neither counts as a result.", "The least direct gap changes by +75 meV when squeezed and by −74 meV when stretched, so its dE/d ln V is −3.72 eV and its dE/dP is 15.6 meV per GPa.", "The integral of the spin density's size, which is 0.32 μB per atom, changes by −0.30% when squeezed and by +0.32% when stretched, so d ln m/d ln V is 0.15."]}, "run_times": {"this_property": ["r²SCAN+U relaxation in a fixed cell, 9 runs (20 atoms, 224 k-points, spin-polarised): from 55 s (2 steps) to 94 s (4 steps) on 16 vCPUs (AMD EPYC), summing to 11 min.", "r²SCAN+U single point with band energies, 3 runs (20 atoms, 224 k-points, spin-polarised): from 47 s (bands at 88 k-points) to 66 s (bands at 89 k-points) on 16 vCPUs, summing to 2.8 min.", "Together these used 3.6 vCPU-hours."]}}